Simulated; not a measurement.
{"formula": "Ti4Pd3Zn2", "space_group": "P-3m1", "property": "relaxed structure and formation energy", "method": {"name": "r²SCAN", "program": "dft", "known_error": "On alloys and other crystals with few anions or none in our tests, it missed measured formation enthalpies by 0.05 eV per atom and volumes by 1.5% on average. Its competing phases and elements may have used any of our builds. Put on one zero, their energies agreed within 0.13 meV per atom in nine of ten, but about one magnetic run in fifty ended in another state."}, "notes": ["A learned potential took the relaxation's first steps, and DFT finished it. No distortion of lower symmetry was looked for, except any that an order of spins or orbitals brings, so the crystal may be unstable against one.", "The hull is built from a list of measured and predicted phases of these elements, in the same method. Most of those were relaxed by a learned potential and then loosely by DFT, which in a few left the potential's cell as it was.", "In our tests the cohesive energies of 22 transition metals missed by 0.4 eV per atom on average, and a compound carries its elements' errors in proportion.", "The states at the Fermi level are averaged over about 0.1 eV.", "A label such as Ti1 counts that element's sites, in the structure's order.", "The formation energy is relative to ω-Ti (lower in r²SCAN than its usual form), fcc Pd (ferromagnetic in r²SCAN, unlike the real metal; the moments lower that metal by about 10 meV per Pd atom) and hcp Zn.", "Our list of phases has no other structure of this formula, so none was compared.", "r²SCAN can give a metal moments that are too large, or that the real one lacks, and can choose the wrong order."], "structure": {"cell": {"a": 4.483, "c": 7.994}, "sites": [["Ti", "2c", 0, 0, 0.3332], ["Ti", "2d", "1/3", "2/3", 0.0964], ["Pd", "1a", 0, 0, 0], ["Pd", "2d", "1/3", "2/3", 0.4179], ["Zn", "2d", "1/3", "2/3", 0.7493]], "relaxed_in": "r²SCAN", "before_relaxation": {"source": "a calculated one from the Alexandria database", "space_group": "P-3m1", "cell": {"a": 4.505, "c": 8.061}, "sites": [["Ti", "2c", 0, 0, 0.3348], ["Ti", "2d", "1/3", "2/3", 0.0983], ["Pd", "1a", 0, 0, 0], ["Pd", "2d", "1/3", "2/3", 0.4177], ["Zn", "2d", "1/3", "2/3", 0.7516]]}}, "values": {"formation_energy_eV_per_atom": -0.412, "energy_above_hull_meV_per_atom": 89, "cohesive_energy_eV_per_atom": 4.19, "band_gap_eV": 0.0, "states_at_fermi_level_per_eV_per_atom": 0.5, "unenhanced_sommerfeld_coefficient_mJ_per_K2_per_mol_of_atoms": 1.17, "density_g_per_cm3": 7.66, "volume_Å3_per_atom": 15.46, "magnetic_order": "ferromagnetic", "kind_of_order_is_decided_in_this_method": true, "net_moment_μB_per_formula_unit": 1.67, "dimensions_of_bonding": 3, "is_polar": false, "nearest_neighbours_Å": {"Ti–Pd": 2.57, "Pd–Zn": 2.65}, "neighbours": {"Ti1": "7 Pd (1 at 2.66, 3 at 2.68 and 3 at 3.26 Å), 4 Ti (1 at 2.67 and 3 at 3.21 Å) and 3 Zn at 2.67 Å", "Ti2": "4 Pd (1 at 2.57 and 3 at 2.70 Å), 4 Zn (1 at 2.77 and 3 at 2.87 Å) and 6 Ti (3 at 3.01 and 3 at 3.21 Å)", "Pd1": "8 Ti (2 at 2.66 and 6 at 2.70 Å) [cube]", "Pd2": "7 Ti (1 at 2.57, 3 at 2.68 and 3 at 3.26 Å), 4 Zn (1 at 2.65 and 3 at 2.91 Å) and 3 Pd at 2.90 Å", "Zn": "4 Pd (1 at 2.65 and 3 at 2.91 Å) and 7 Ti (3 at 2.67, 1 at 2.77 and 3 at 2.87 Å)"}, "lowest_mixture_of_other_formulas": [{"formula": "TiPdZn", "space_group": "P6_3/mmc", "share_of_atoms": 0.667, "formation_energy_eV_per_atom": -0.524, "structure_is_by_analogy": true}, {"formula": "Ti2Pd", "space_group": "I4/mmm", "share_of_atoms": 0.333, "formation_energy_eV_per_atom": -0.453, "structure_is_from": "the Materials Project"}], "energy_above_that_mixture_meV_per_atom": 89}, "run_times": {"relaxation_and_ground_state": ["The learned potential PET-MAD, first guess at the structure, which DFT may not use (9 atoms): 12 s on 4 vCPUs (AMD EPYC).", "r²SCAN single point, 4 runs (9 atoms): from 9 s (288 k-points, light settings) to 21 s (8×8×8 k-mesh, spin-polarised, light settings) on 4 vCPUs (Intel Xeon), summing to 58 s.", "r²SCAN single point, 11 runs (spin-polarised): from 11 s (18 atoms, 144 k-points, light settings) to 2.8 min (36 atoms, 288 k-points) on 16 vCPUs (Intel Xeon), summing to 9.1 min.", "r²SCAN relaxation, 3 runs (spin-polarised): from 25 s (9 atoms, 375 k-points, 6 steps) to 5.2 min (36 atoms, 100 k-points, 6 steps) on 16 vCPUs, summing to 6.4 min.", "r²SCAN single point (9 atoms, 288 k-points, spin-polarised, light settings): 2.8 min on 4 vCPUs (Intel Xeon).", "r²SCAN single point (18 atoms, 144 k-points, spin-polarised, light settings): 38 s on 16 vCPUs (Intel Xeon).", "r²SCAN single point with band energies (9 atoms, 1,152 k-points, bands at 202 k-points, spin-polarised): 41 s on 16 vCPUs (Intel Xeon).", "Together these used 4.7 vCPU-hours."]}}